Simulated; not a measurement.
{"formula": "CuAl5Se8", "space_group": "F-43m", "property": "spin–orbit splittings at the band edges", "method": {"name": "r²SCAN with spin–orbit coupling", "program": "dft", "known_error": "In our tests on 11 semiconductors with no atom heavier than tellurium, r²SCAN's split-off energies were typically 5% under the measured ones (in Carrier and Wei, arXiv:cond-mat/0403409), while its gaps are usually too narrow, and its spin splittings have had only one test against measurement (Sakano et al., arXiv:1205.3005)."}, "notes": ["The bands, and so the gap, were made self-consistent with spin–orbit coupling, with no atom moved.", "Coordinates of k are in the reciprocal axes of the conventional cell.", "The remaining notes are on the crystal's structure and ground state.", "r²SCAN puts Cu's and Ag's filled d levels too high, so such a compound's gap is typically 0.6 to 1.1 eV too narrow, and can close."], "caution": "The crystal's structure or ground state is in some doubt; see the notes after the results.", "structure": {"cell": {"a": 10.544}, "sites": [["Cu", "4a", 0, 0, 0], ["Al", "4c", 0.25, 0.25, 0.25], ["Al", "16e", 0.632, 0.632, 0.632], ["Se", "16e", 0.3834, 0.3834, 0.3834], ["Se", "16e", 0.8688, 0.8688, 0.8688]], "relaxed_in": "r²SCAN", "starting_structure": "a calculated one from the Materials Project"}, "values": {"r²SCAN_gap_without_the_coupling_eV": 1.13, "r²SCAN_gap_with_the_coupling_eV": 1.12, "valence_top_at": "near k = (0.33, 0.33, 0)", "conduction_bottom_at": "Γ", "valence_spin_splitting_meV": 5, "conduction_spin_splitting_meV": 0, "conduction_spin_splitting_coefficient_α_eV_Å": "under 0.05"}, "ground_state": {"method": "r²SCAN", "program": "dft", "energy_above_hull_meV_per_atom": 30, "magnetic_order": "none"}, "notes_on_the_results": {"notes": ["Without the coupling, neither edge is a threefold level that lies clear of the other bands, so no split-off energy is given.", "Spins at the valence edge: the band's two branches lie 5.1 meV apart. The edge is a valley away from the k-points at which time reversal makes them meet, so it has no linear coefficient.", "Spins at the conduction edge: the band's two branches lie within 1 meV of each other. Near Γ they have no splitting that is linear in k, or one with a coefficient under 0.05 eV Å.", "The remaining notes are on the crystal's structure and ground state.", "The crystal lies 30 meV per atom above another structure of this formula, one built by analogy with a form of CuIn₅Te₈, in space group C2."]}, "run_times": {"this_property": ["r²SCAN+SOC single point with band energies (14 atoms, 3×3×3 k-mesh, with a search for the band edges over many further k-points): 22 s on 16 vCPUs (AMD EPYC)."]}}